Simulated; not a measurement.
{"formula": "Ba2Au4InAl3", "space_group": "P-4m2", "property": "optical response and colour of a metal", "method": {"name": "r²SCAN", "program": "dft", "known_error": "In our tests on 21 metals, its reflectance near 633 nm missed the measured one by 4 percentage points in the median, but by 19 to 28 in copper, TiN and AuAl₂, and in an earlier test by 38 in VN."}, "notes": ["The spectrum is that of independent particles, without local fields or spin–orbit coupling. The free electrons' damping isn't calculated, but taken as 0.1 eV. The transitions between bands are smeared by 0.1 eV, and their lifetimes, which would smooth peaks and dips, are left out.", "A reflectance is a flat surface's at normal incidence, and the colour is that of its mirror reflection in daylight. They and ε are means over polarisations. The film is free-standing and has that mean ε, and the sunlight is AM1.5G. The sphere is far smaller than the wavelength, and a value for a range is a mean over photon energy.", "r²SCAN puts the filled d bands of Au too high, so any transitions from them begin too low, in a true metal by some tenths of an eV.", "The lowest plasmon is taken as the first energy at which ε₁ rises through zero with an ε₂ under 2, or under 5 if that zero is sharp. The strongest peak of energy loss can lie far higher. Over 8 eV ε₁ often grazes zero, so the plasmon can be many eV wide, and another zero could have counted. Its energy hasn't been tested against measurement."], "structure": {"cell": {"a": 4.728, "c": 10.551}, "sites": [["Ba", "2g", 0, 0.5, 0.2451], ["Au", "1a", 0, 0, 0], ["Au", "1b", 0.5, 0.5, 0], ["Au", "2g", 0, 0.5, 0.6396], ["In", "1c", 0.5, 0.5, 0.5], ["Al", "1d", 0, 0, 0.5], ["Al", "2g", 0, 0.5, 0.8874]], "relaxed_in": "r²SCAN", "starting_structure": "a calculated one from the Alexandria database"}, "values": {"unscreened_plasma_energy_of_free_electrons_eV": 4.43, "least_unscreened_plasma_energy_over_polarisations_eV": 3.47, "polarisation_of_plasmon_and_onset": "across c", "lowest_plasmon_eV": 10.52, "interband_onset_eV": null, "reflectance_percent": {"450 nm": 62, "550 nm": 71, "633 nm": 69, "650 nm": 68}, "permittivity_at_633_nm": {"ε1": -13, "ε2": 18}, "interband_ε2": {"0.5 eV": 84, "0.75 eV": 44, "1 eV": 35, "1.25 eV": 34, "1.5 eV": 28, "2 eV": 17, "3 eV": 5.7, "5 eV": 6.2}, "plasmonic_quality_−ε1/ε2_at_633_nm": 0.7, "colour_CIELAB": {"L*": 87, "a*": -3, "b*": 6, "C*": 7}, "sunlight_absorbed_by_an_opaque_piece_percent": 32, "daylight_through_a_10_nm_film_percent": 29, "width_of_hyperbolic_range_eV": 0.0, "absorption_of_a_small_sphere_in_water_um2_per_um3": {"400 to 700 nm": 26, "700 to 1350 nm": 4.4}, "mean_interband_ε2_from_800_to_2500_nm": 41}, "ground_state": {"method": "r²SCAN", "program": "dft", "energy_above_hull_meV_per_atom": 62, "magnetic_order": "none"}, "notes_on_the_results": {"notes": ["The free electrons' plasma energy is 4.43 eV (4.8 across c and 3.5 along c). The plasmon is given for light polarised across c, where the crystal conducts best. That polarisation's ε₁ first rises through zero at 4.52 eV, but with an ε₂ of 4.5 that is too damped to count as a plasmon. With such a loss a zero counts only if its width is under a fifth of its energy, and this one's width is 3.21 eV. The lowest zero that is sharp, or has little loss, is the plasmon at 10.52 eV.", "Up to 8 eV, the mean ε₂ of the transitions between bands has a local peak of 6.2 at 5.0 eV. For light polarised across c, the ε₂ of the transitions between bands is already over 1 at 0.3 eV, the lowest energy that is looked at, so no onset is given. A clear window, in which it stays under 1 just above the plasmon, is looked for only where the plasmon lies under 5 eV.", "Between 0.5 and 5 eV, a small sphere of it in water absorbs with its most prominent peak at 3.64 eV, where its cross-section for each volume is 72 μm² per μm³ and ε is −2.8 + 4.5i for the polarisation that absorbs most. The sphere's plasmon needs ε₁ near −3.5 and a small ε₂.", "From 3.37 eV to 4.51 eV, ε₁ is negative for one polarisation and positive for another, and that is the widest of several such stretches. But to count as hyperbolic it has to be larger in size than ε₂ in both, and no such range is 0.05 eV wide. Within that stretch it comes nearest at 3.82 eV, where ε is −1.7 + 4.5i across c and 1.8 + 4.7i along c."]}, "run_times": {"this_property": ["r²SCAN single point with independent-particle optics (10 atoms, 256 k-points, 128-point k-mesh for the optics, 140 bands, k·p interpolation between the k-points): 2.3 min on 4 vCPUs (AMD EPYC)."]}}